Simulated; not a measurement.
{"formula": "YNiC2", "space_group": "Amm2", "property": "sound speeds, the Debye temperature, and rough estimates of the thermal conductivity", "method": {"name": "Christoffel's equation for sound, starting from the crystal as relaxed in vdW-DF3-opt2", "program": "VASP 6.6.1", "run_in": "vdW-DF3-opt2", "by_quantity": ["Debye temperature, longitudinal speed of sound, transverse speed of sound: vdW-DF3-opt2, from the elastic constants"], "in_general": "The elastic constants, from strained cells in the ground state's own method, give the speeds and the Debye temperature. Cahill's model gives the conductivity of a glass, and Slack's formula a rough one for the crystal, with no scattering calculated and the anharmonicity guessed from Poisson's ratio. In our test on 51 measured crystals, with r²SCAN's elastic constants, Slack's was typically off by a factor of 2.6, either way. The ground state's own program gives the stresses. Our own scripts fit the elastic constants to them, and apply the published formulas."}, "structure": {"cell": {"a": 3.57, "b": 4.497, "c": 5.984}, "sites": [["Y", "2a", 0, 0, 0], ["Ni", "2b", 0.5, 0, 0.3891], ["C", "4e", 0.5, 0.1525, 0.6999]], "relaxed_in": "vdW-DF3-opt2", "starting_structure": "a calculated one from the Materials Project"}, "values": {"longitudinal_sound_speed_of_a_polycrystal_in_km/s": 7.11, "shear_sound_speed_of_a_polycrystal_in_km/s": 4.14, "Debye_mean_of_the_sound_speeds_in_km/s": 4.55, "highest_sound_speed_in_any_direction_in_km/s": 8.23, "lowest_sound_speed_in_any_direction_in_km/s": 3.81, "acoustic_impedance_of_a_polycrystal_in_MRayl": 42.2, "Debye_temperature_from_the_elastic_constants_in_K": 592, "least_lattice_thermal_conductivity_at_300_K_by_Cahill's_model_in_W/(m_K)": 1.3, "lattice_thermal_conductivity_at_300_K_by_Slack's_formula_in_W/(m_K)": null}, "notes_on_the_results": {"notes": ["Sound, from the elastic constants by VASP's vdW-DF3-opt2: in a polycrystal 7.11 km/s lengthwise and 4.14 in shear, from a bulk modulus of 164 GPa, a shear modulus of 101 GPa and a density of 5.93 g/cm³. Its acoustic impedance is 42.2 MRayl.", "The three waves' speeds in km/s are 6.02, 3.98 and 3.81 along a; 8.15, 4.72 and 3.81 along b; 7.46, 4.72 and 3.98 along c. Over all directions they range from 3.81 to 8.23.", "Debye temperature: 592 K, from a mean speed of 4.55 km/s, which is over the single crystal's directions and weights the slowest waves most.", "Cahill's model gives 1.30 W/(m K) at 300 K for the conductivity that its lattice would have as a glass, which is roughly the least that it could have.", "In vdW-DF3-opt2 it is a metal, whose electrons carry and scatter heat, so Slack's estimate is left out."]}, "run_times": {"this_calculation": ["The learned potential PET-OMat, finite-difference Hessian to precondition DFT's relaxation, 6 runs (4 atoms): 12 to 14 s each on 4 vCPUs (AMD EPYC), summing to 79 s.", "VASP, vdW-DF3-opt2 relaxation in a fixed cell for the elastic constants, 6 runs (4 atoms, 8,400 k-points): from 65 min (4 steps) to 4.3 h (10 steps) on 16 vCPUs, summing to 11 h.", "Together these used 183 vCPU-hours."]}}